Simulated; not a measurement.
{"formula": "CdVO3Cl", "space_group": "Pnma", "property": "electric field gradients and quadrupole couplings", "method": {"name": "r²SCAN", "program": "dft", "known_error": "In our tests on 74 crystals, 83 quadrupole couplings of various elements lay typically 10% from the measured ones, and within 25% four times in five, though small ones can be far off."}, "notes": ["The gradients are for atoms at rest. Vzz is the tensor's principal value of largest size. A coupling is the size of eQVzz/h, for the isotope's tabulated quadrupole moment Q (Stone, IAEA, INDC(NDS)-0833, 2021). A site's number counts its element's sites in the structure's order.", "The remaining notes are on the crystal's structure and ground state.", "In our tests on thirteen oxides of pentavalent V, the gap in r²SCAN was from 13% narrower than the measured one to 30% wider, and more often wider."], "caution": "Some of these results are doubtful; see the notes after them.", "values": {"sites": {"Cd": {"Vzz_1e21_V_per_m2": -2.22, "asymmetry": 0.79}, "V": {"Vzz_1e21_V_per_m2": 2.92, "asymmetry": 0.49, "isotope": "51V", "quadrupole_coupling_size_MHz": 3.68, "highest_NQR_line_MHz": 0.768}, "O1": {"Vzz_1e21_V_per_m2": -4.96, "asymmetry": 0.79, "isotope": "17O", "quadrupole_coupling_size_MHz": 3.07, "highest_NQR_line_MHz": 0.841}, "O2": {"Vzz_1e21_V_per_m2": -3.88, "asymmetry": 0.14, "isotope": "17O", "quadrupole_coupling_size_MHz": 2.4, "highest_NQR_line_MHz": 0.718}, "O3": {"Vzz_1e21_V_per_m2": -6.13, "asymmetry": 0.39, "isotope": "17O", "quadrupole_coupling_size_MHz": 3.79, "highest_NQR_line_MHz": 1.11}, "Cl": {"Vzz_1e21_V_per_m2": -8.18, "asymmetry": 0.8, "Vzz_axis": "at 76° to its shortest bond (to Cd)", "isotope": "35Cl", "quadrupole_coupling_size_MHz": 16.2, "highest_NQR_line_MHz": 8.9}}}, "structure": {"cell": {"a": 15.822, "b": 3.643, "c": 6.864}, "sites": [["Cd", "4c", 0.1676, 0.25, 0.0769], ["V", "4c", 0.4962, 0.25, 0.8181], ["O", "4c", 0.0088, 0.25, 0.3953], ["O", "4c", 0.0786, 0.25, 0.822], ["O", "4c", 0.4074, 0.25, 0.6819], ["Cl", "4c", 0.2307, 0.25, 0.4401]], "relaxed_in": "r²SCAN", "starting_structure": "a calculated one from the Materials Project"}, "ground_state": {"method": "r²SCAN", "program": "dft", "energy_above_hull_meV_per_atom": 4, "magnetic_order": "none"}, "notes_on_the_results": {"notes": ["By Löwdin's projections, Cl's p orbital along the axis of Vzz holds 1.96 electrons, and the two across it 1.86 each on average. These counts move charge from anions to cations, so they compare only between sites with like neighbours, and to about 0.03 electron. In our tests an imbalance of under 0.2 electron followed the gradient poorly.", "Where the asymmetry is near 1, Vzz's sign and axis say little."]}, "run_times": {"this_property": ["r²SCAN single point with electric field gradients (24 atoms, 100 k-points): 9 s on 16 vCPUs (AMD EPYC).", "r²SCAN single point (24 atoms, 100 k-points): 16 s on 16 vCPUs (AMD EPYC).", "Together these used 6.7 vCPU-minutes."]}}